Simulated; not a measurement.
{"formula": "ScIn(BO3)2", "space_group": "R-3", "property": "point defect", "of": {"defect": "Mg on Sc's site"}, "method": {"name": "HSE06 supercell at one k-point, with the atoms held where r²SCAN left them after a search in PBEsol, and corrected for its size", "program": "VASP 6.6.1, with our DFT code for the band gap and the permittivities, and pydefect 0.10.1 for the correction", "known_error": "Only two deep acceptors' levels were checked, which were 0.06 and 0.13 eV deeper than measured; it binds localised holes less deeply than our study in r²SCAN, by up to 2 eV in the widest gaps."}, "notes": ["Charges from +1 to −1 were calculated, in a supercell of 80 atoms whose images lie 9.6 Å apart. There, at one mean-value k-point, away from Γ, VASP relaxed eight defect structures with PBEsol, and then, with r²SCAN, the best at each charge that the defect held. A relaxation stops, often at its first step in the second functional, once it is predicted to gain under 4 meV more in the first or 8 meV in the second, and that gain is counted. One that runs out of steps may have up to 50 meV left. The size correction (after Kumagai and Oba) uses a static permittivity of 10.4 to 10.9 by axis.", "Only the nearest neighbours are listed, so longer bonds may be left out.", "The remaining notes are on the crystal's structure and ground state.", "The gap in r²SCAN is typically 20 to 30% too narrow, by our tests."], "caution": "Some of these results are doubtful; see the notes after them.", "structure": {"cell": {"a": 4.804, "c": 15.387}, "sites": [["Sc", "3a", 0, 0, 0], ["In", "3b", 0, 0, 0.5], ["B", "6c", 0, 0, 0.2503], ["O", "18f", 0.0084, 0.2907, 0.7493]], "relaxed_in": "r²SCAN", "starting_structure": "a calculated one, made by putting other elements into a structure from the Materials Project or the Crystallography Open Database and relaxing it with the learned potential PET-OMat"}, "values": {"host_band_gap_eV": 5.97, "stable_charges": [0, -1], "further_charges_may_be_stable": true, "transition_levels": [{"charges": "0/-1", "above_valence_band_eV": 0.62, "below_conduction_band_eV": 5.35}]}, "ground_state": {"method": "r²SCAN", "program": "our DFT code", "energy_above_hull_meV_per_atom": 0, "magnetic_order": "none"}, "notes_on_the_results": {"notes": ["VASP then ran HSE06 on two of the defect's structures and on the perfect cell, with the atoms held. Those are the states that were stable in r²SCAN or might become so, and the hybrid hasn't tested any other charge. The valence-band top is the perfect cell's highest level, moved by r²SCAN's step from its k-point to the true top, and the gap of 6.0 eV is HSE06's by our DFT code.", "As the Fermi level rises through the gap, the defect's charge goes from 0 to −1. (0/−1) lies 0.62 eV above the valence-band top and 5.35 eV below the conduction-band bottom. No positive state was found to be stable in the gap (but no starting structure put a second hole into the first one's distortion).", "Counting from the valence-band top, the study from r²SCAN's energies, in the same gap, has (0/−1) at 1.27 eV. That study's energy at a charge of 0 isn't plain r²SCAN's, whose self-interaction tends to spread a carrier. The trapped hole's energy is taken from its orbital, as calculated in the same structure without that carrier.", "At a charge of −1, it has 6 O at 2.11 Å, where Sc had 6 O at 2.12 Å. At a charge of 0, with one unpaired electron and 68% of the atoms' spin on one O, it has 6 O at 2.03 to 2.28 Å, where Sc had 6 O at 2.12 Å.", "With self-interaction taken out, the study in r²SCAN traps a hole 1.27 eV from the valence-band top, at a charge of 0. Methods can differ by half an eV or more on such a carrier, even on one structure.", "HSE06 often makes so wide a gap too narrow, by a few tenths of an eV or, in the widest, by over 2 eV, so levels may lie further from one edge or both than is given, and one just inside the true gap may be missed."]}, "run_times": {"this_property": ["Our DFT code, r²SCAN single point (10 atoms, 100 k-points): 7 s on 4 vCPUs (Intel Xeon Platinum 8488C).", "Our DFT code, HSE06 single point with band energies (10 atoms, 4×4×4 k-mesh, bands at 1 k-point): 16 s on 16 vCPUs (AMD EPYC).", "Our DFT code, r²SCAN single point with band energies (10 atoms, 196 k-points, bands at 4 k-points): 6 s on 4 vCPUs (Intel Xeon).", "Our DFT code, r²SCAN DFPT Γ-point phonons, permittivity and Born charges with their ground state (10 atoms, 100 k-points, further k-points of its own for the field's response): 15 s on 16 vCPUs (AMD EPYC).", "pydefect, finite-size charge corrections, 14 runs: 2 to 4 s each on 4 vCPUs (AMD EPYC), summing to 35 s.", "Its runs, timed or not, include those on the perfect crystal, and the semilocal search for the defect's structures."]}}